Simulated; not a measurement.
{"formula": "SiC", "space_group": "F-43m", "property": "the elastic constants, and the bulk, shear and Young's moduli", "method": {"name": "small strains, starting from the crystal as relaxed in r²SCAN", "program": "our DFT code", "run_in": "r²SCAN", "as_run": ["Our DFT code strained the relaxed crystal, in r²SCAN."], "in_general": "The cell is strained slightly along each independent direction, its atoms are relaxed, and the elastic constants are read from the stresses, in the ground state's own method and magnetic order. The moduli are Hill's means for a dense polycrystal at 0 K. They say how a perfect crystal gives at first, and nothing of when it yields or breaks. Our DFT code, VASP or ABINIT gives the forces and stresses, and our own scripts fit the constants to them. Outside our DFT code they also relax the atoms, and they correct VASP's stress for its cutoff."}, "notes": ["Our DFT code strained the relaxed crystal, in r²SCAN."], "structure": {"cell": {"a": 4.356}, "sites": [["Si", "4a", 0, 0, 0], ["C", "4c", 0.25, 0.25, 0.25]], "relaxed_in": "r²SCAN", "starting_structure": "a measured one from the Crystallography Open Database"}, "values": {"bulk_modulus_in_GPa": 227, "shear_modulus_in_GPa": 203, "Young's_modulus_in_GPa": 469}, "notes_on_the_results": {"notes": ["Elastic constants in GPa (atoms relaxed under strains of about 1%): C₁₁ = 413, C₁₂ = 134, C₄₄ = 261.", "A polycrystal, by Hill's mean: bulk modulus 227 GPa, shear modulus 203 GPa, Young's modulus 469 GPa, Poisson's ratio 0.16."]}, "run_times": {"this_calculation": ["Our DFT code, r²SCAN relaxation in a fixed cell for the elastic constants, 2 runs (2 atoms, 10×10×10 k-mesh, 3 steps): 5 to 6 s each on 4 vCPUs (Intel Xeon)."]}}